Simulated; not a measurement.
{"formula": "Ti3RhGa2", "space_group": "P4/mmm", "property": "orbital make-up of the electronic states", "method": {"name": "r²SCAN, with Löwdin's projections of the states", "program": "our DFT code", "known_error": "In our tests on 61 crystals, our DFT code and VASP agreed within 0.05 eV on a centre and 1 point on a share nine times in ten, but another choice of orbitals often changes a share by 10 to 60% of itself, and typically moves a centre by 0.1 eV, or by 0.3 for an early metal's d and 0.7 for a metal's p."}, "notes": ["Our DFT code projects the states on free atoms' orbitals, made orthogonal by Löwdin's method, and our own script averages over energy, so counts and shares are approximate.", "A shell's centre is the mean energy of the middle 80% of its filled states, over all its element's atoms, and its marks are the means around their 10% and 90% points. Its count includes its share of the bonds, so a formally empty shell has one too.", "Energies are from the Fermi level, and states are counted down to −12 eV, or −17 for Ti 3d, Ga 4s and Ga 4p. A shell may have gaps between its marks, so its centre is a mean and needn't be a level. Weight in a distant band can pull a mark far out, and the centre too.", "Densities of states are of both spins, and are converged to about 5%, except beside narrow peaks and in dips. Those at the Fermi level are averaged over about 0.1 eV, so beside a steep edge they take in its tail.", "The rest of the states lies in shells that aren't named, such as most elements' outer s, or in no orbital, as between the atoms. Most metals' empty p shells aren't projected on, so their neighbours' counts and shares take in part of that weight."], "caution": "The crystal's structure or ground state is in some doubt; see the notes after the results.", "structure": {"cell": {"a": 2.848, "c": 11.352}, "sites": [["Ti", "1a", 0, 0, 0], ["Ti", "2g", 0, 0, 0.3453], ["Rh", "1d", 0.5, 0.5, 0.5], ["Ga", "2h", 0.5, 0.5, 0.1714]], "relaxed_in": "r²SCAN", "starting_structure": "a calculated one from the Alexandria database"}, "values": {"filled_shells": {"Ti 3d": {"electrons_per_atom": 2.9, "centre_eV": -1.72, "lower_mark_eV": -4.6, "upper_mark_eV": -0.2}, "Rh 4d": {"electrons_per_atom": 8.2, "centre_eV": -3.18, "lower_mark_eV": -4.5, "upper_mark_eV": -1.5}, "Ga 4s": {"electrons_per_atom": 1.1, "centre_eV": -6.88, "lower_mark_eV": -9.5, "upper_mark_eV": -3.2}, "Ga 4p": {"electrons_per_atom": 2.5, "centre_eV": -3.16, "lower_mark_eV": -7.4, "upper_mark_eV": -1.0}}, "states_at_the_fermi_level_per_eV_per_atom": 0.67, "mean_states_per_eV_per_atom_in_ranges_from_the_fermi_level": {"−1.5 to 0 eV": 0.73, "−0.3 to 0 eV": 0.86, "0 to 0.3 eV": 0.61, "0 to 1.5 eV": 0.78}, "shares_at_the_fermi_level_percent": {"Ti 3d": 76, "Rh 4d": 9, "Ga 4p": 7, "Ga 4s": 1, "the rest": 7}, "states_at_the_fermi_level_per_eV_per_atom_of_its_element": {"Ti 3d": 1.03, "Rh 4d": 0.35, "Ga 4s": 0.027, "Ga 4p": 0.13}}, "ground_state": {"method": "r²SCAN", "program": "our DFT code", "energy_above_hull_meV_per_atom": 69, "magnetic_order": "antiferromagnetic", "kind_of_order_is_decided_in_this_method": false}, "notes_on_the_results": {"notes": ["Within 1.5 eV of the Fermi level the density of states, per eV and atom and averaged over about 0.1 eV, is highest (1.28) at the upper end of that range. Within 1.5 eV of the Fermi level it is lowest (0.55) at +0.25 eV.", "The remaining notes are on the crystal's structure and ground state.", "The magnetic order is undecided, since the lowest states are too close to rank with confidence. DFT often gives a metal weak moments that the real one lacks, so this one's may not be real.", "In its magnetic order, a distortion strains the crystal by up to 0.2%, which is averaged out in the structure that is given."]}, "run_times": {"this_property": ["Our DFT code, r²SCAN single point with density of states (12 atoms, 216 k-points, 1,656-point k-mesh for the density of states, spin-polarised): 75 s on 16 vCPUs (AMD EPYC)."]}}